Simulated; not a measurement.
{"formula": "Sr2GeO4", "space_group": "Fddd", "property": "surface energy and band edges", "of": {"face": "(0 0 1)", "termination": "2 O, with Sr2Ge at 0.90 Å beneath it as cut"}, "method": {"name": "r²SCAN on a slab, with HSE06 for the band edges that are marked so", "program": "dft", "known_error": "In our tests on ten faces, ionisation energies were on average 0.4 eV off in HSE06 and 0.8 in r²SCAN, and up to 1.1 and 1.7 too low (MgO), and seven faces' affinities 0.3 and 0.4 eV off on average, and up to 0.9 and 1.2; the surface energy is untested."}, "notes": ["The band edges are the crystal's own, and leave out the face's states in the gap.", "The cut breaks 11.6 Sr–O (2.48 Å) bonds per nm², for the two new faces together.", "The slab is bare and stoichiometric. A learned potential (PET-OMat) chose its cut and starting positions, from which r²SCAN relaxed it, with its middle held. A reconstruction may have been missed.", "The remaining notes are on the crystal's structure and ground state.", "The gap in r²SCAN is typically 20 to 30% too narrow, by our tests."], "structure": {"origin_choice": 2, "cell": {"a": 6.574, "b": 10.463, "c": 13.05}, "sites": [["Sr", "16f", 0.125, 0.439, 0.125], ["Ge", "8a", 0.125, 0.125, 0.125], ["O", "32h", 0.0327, 0.2689, 0.4441]], "relaxed_in": "r²SCAN", "starting_structure": "a calculated one from the Alexandria database", "slab": {"atoms": 42, "thickness_A": 19.6, "surface_cell": {"a": 6.18, "b": 6.18, "gamma": 115.7}}}, "values": {"surface_energy_J_per_m2": 0.76, "ionisation_energy_eV": 6.46, "electron_affinity_eV": 2.29, "ionisation_energy_hse06_eV": 7.25, "electron_affinity_hse06_eV": 2.01, "gap_at_face_eV": 3.82, "filled_surface_states_above_valence_top_eV": 0.35, "tensile_surface_stress_averaged_over_directions_N_per_m": 0.5, "outer_atoms_move_out_from_slab_middle_A": {"O": -0.14}}, "ground_state": {"method": "r²SCAN", "program": "dft", "energy_above_hull_meV_per_atom": 22, "magnetic_order": "none"}, "notes_on_the_results": {"notes": ["The remaining notes are on the crystal's structure and ground state.", "The crystal lies 22 meV per atom above another structure of this formula, one from the Materials Project in space group Pna2_1."]}, "run_times": {"this_property": ["The learned potential PET-OMat, first guess at the structure, which DFT may not use (14 atoms): 6 s on 4 vCPUs (Intel Xeon).", "The learned potential PET-OMat, screening and relaxations of candidate slabs, 3 runs (at most 128 atoms): from 58 s (1 face) to 12 min (13 faces) on 16 vCPUs (AMD EPYC), summing to 16 min.", "r²SCAN relaxation in a fixed cell, 5 runs (9 k-points, cell with vacuum): from 14 s (28 atoms, 5 steps) to 24 s (28 atoms, 10 steps) on 16 vCPUs (AMD EPYC), summing to 93 s.", "r²SCAN single point, 4 runs (cell with vacuum): from 12 s (28 atoms, 12 k-points) to 20 s (42 atoms, 16 k-points) on 16 vCPUs (AMD EPYC), summing to 64 s.", "r²SCAN single point, 6 runs: from 9 s (14 atoms, 60 k-points) to 30 s (28 atoms, 16 k-points, cell with vacuum) on 4 vCPUs (AMD EPYC), summing to 91 s.", "r²SCAN single point with band energies, 2 runs (42 atoms, bands at 20 k-points, cell with vacuum): 35 s (12 k-points) and 36 s (16 k-points) on 16 vCPUs (AMD EPYC).", "r²SCAN single point with band energies, 2 runs (14 atoms, bands at 1 k-point): 7 s (3×3×3 k-mesh) and 8 s (32 k-points) on 4 vCPUs (AMD EPYC).", "HSE06 single point with band energies (14 atoms, 3×3×3 k-mesh, bands at 2 k-points): 11 s on 16 vCPUs (AMD EPYC).", "HSE06 single point, 2 runs (28 atoms, 4 k-points, cell with vacuum): 20 to 22 s each on 16 vCPUs (AMD EPYC).", "Together these used 5.5 vCPU-hours.", "These runs were for 3 cuts of its faces together."]}}